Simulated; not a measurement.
{"fragment": "Al(CH3CH(CH2)CH3)3", "formula": "AlC12H27", "covered_by": "(Cp)*, 3 in the cell, or 1.8 a nm²", "abbreviations": {"CH3CH(CH2)CH3": "isobutyl, C4H9", "Cp": "cyclopentadienyl, C5H5"}, "face": "NiAl(110)", "about": "Part of a network of reactions for the thermal atomic layer deposition of NiAl on itself. The slab was cut from the crystal at rev-vdW-DF2's lattice (a = 2.881 Å), and is 6.2 Å thick, with its lowest 50% of atoms held and Al and Ni outermost. In rev-vdW-DF2 it had the lowest surface energy of 8 endings of 5 low-index faces that aren't polar, each in its smallest cell, at chemical potentials midway between those of the film's equilibria with its two neighbouring solids. In rev-vdW-DF2's tests of this slab with Cl, CO and an adatom, a finer k-mesh than the energies' moved an energy of adsorption by up to 0.02 eV (1.2%), a wider cell (where the site was the same) by 0.01 eV (1.1%), and more held layers by 0.04 eV (2.9%), where the percentages are of those energies' mean size.", "method": "Plane-wave PAW DFT in our DFT code. rev-vdW-DF2 made the structures and vibrations, from starts that learned potentials proposed, and r²SCAN+rVV10, optB88-vdW and RPBE are single points on those structures. optB88-vdW is close kin to rev-vdW-DF2, so their agreement shows little. RPBE has no dispersion, so it binds large fragments too weakly, to the slab and to each other. A star marks what is adsorbed. Energies are electronic, with no zero-point energy unless they say so. PET-MAD ran with D3 dispersion. The slab is Al56Ni56, with its lowest 56 atoms held, in a cell of 1.64 nm² by 27.5 Å, with a dipole correction. Its k-mesh is 2×2 shifted for structures and 3×3 for energies, which are extrapolated from a Gaussian smearing of 0.2 eV. Each energy had a search for lower electronic states. rev-vdW-DF2's also tested for a magnet, and the other methods have spin only where it found one. In a bond or a structure the slab's atoms are marked (s) and the layer's (l), and z is from the slab's highest atom under the layer alone. Atoms count as bonded within 1.22 times the sum of their covalent radii plus 0.1 Å, and hollows of different stacking aren't told apart. Wavenumbers are with the slab held still, so by the reduced mass the stretch of a bond to one of its atoms is too low, by up to about half where that atom is much the lighter. The layer is held still too, so the stretch of a heavy atom's bond to one of its light atoms can be several times too low. The layer's copies are spectators, and whatever the equation names is added to them. Every structure has that same count, which stay whole on the slab but are arranged anew, and its energy is taken against the layer alone, as its own search arranged it, which needn't be the lowest way. What is added can squeeze the spectators into the rest of a small cell, which can cost more than on a wide face at this coverage. Only a metal atom that is added, bare or in a complex, may bond to spectators, and not if one of its ligands is their like. Any other bond to one counts as another species, and so as another step. Whether such a layer would form, or last at a process's temperature, isn't tested here.", "the_layer_alone_in_rev-vdW-DF2": {"copies_by_their_bonds": {"C to 1 Al; C to 1 Al and 1 Ni (×2); C to 1 Ni (×2)": 2, "C to 1 Al (×2); C to 1 Ni": 1}}, "known_errors": ["Against 9 binding energies of H, O and small molecules on Ru, Rh and Ir, derived from measurements, the mean absolute error was 0.33 eV (29% of the mean size) in rev-vdW-DF2, 0.49 (43%) in r²SCAN+rVV10, 0.33 (29%) in optB88-vdW and 0.29 (25%) in RPBE. In rev-vdW-DF2, all of them were too strong. RPBE's error is mostly that of NH₃ and two alkanes, which it binds too weakly or not at all. In rev-vdW-DF2, 7 differences between them of over 0.2 eV (0.61 on average) were 25% off, and 100% had the right sign. So rev-vdW-DF2 missed our pass mark (0.2 eV and 25%, with differences under 50% off and 85% right in sign). Trends between faces are barely tested. No measured case had a halogen, a precursor or a large ligand, or was on Mo or a compound.", "In all 26 whole reactions that were checked against tabulated enthalpies (of metal halides, carbonyls and RuO₄), all four methods put the way from the gaseous precursor to the film too far uphill, by a mean 1.6 to 1.9 eV a molecule (47% to 57% of the mean size). Their spread doesn't show this error, and how it's shared among the steps is unknown.", "That check is of clean faces. Among spectators only two values were checked, water's binding among O on Ru and CO's barrier to burning among O on Rh (with 0.44 of a layer, against the measured 0.5), and the mean absolute error was 0.18 eV (20% of the mean size) in rev-vdW-DF2, 0.33 (37%) in r²SCAN+rVV10, 0.18 (21%) in optB88-vdW and 0.27 (30%) in RPBE. These are too few for a pass.", "A lower arrangement may exist. A fragment that is no step's reactant has seldom had such a start.", "Of 161 random states and tops on covered faces, a search twice as long from another seed found one lower by over 0.1 eV for 29 (18%), by 1.12 eV at most, and only a higher one for 25. It found one for 1 of the 2 that had none.", "In 14 random cases with no spin in the narrower cells, VASP's r²SCAN+rVV10 gave the saddles' heights over their two ends within 0.008 eV of this program's on average (1.0% of their mean size), and 0.04 eV at worst."], "search": "The learned potential PET-MAD relaxed 56 starts, and then 32 changes to the lowest. The starts brought the free molecule down onto the layer or into a hole in it, or took its poses from the clean face, so a lower form may lie behind a barrier. One more had DFT's state on the clean face, held while the spectators settled. Another learned potential relaxed the lowest again. DFT relaxed 6 of the proposed structures.", "reaction": "Al(CH3CH(CH2)CH3)3(g) → Al(CH3CH(CH2)CH3)3*", "its_energy_eV": {"covered": {"rev-vdW-DF2": -1.06, "r²SCAN+rVV10": -1.13, "optB88-vdW": -1.37, "RPBE": 0.9, "range": "2.27 eV, 204% of their mean size (0.31 eV without RPBE)", "signs": "differ, but only by RPBE's"}, "clean": {"rev-vdW-DF2": -1.25, "r²SCAN+rVV10": -1.38, "optB88-vdW": -1.36, "RPBE": 0.62}}, "rise_from_the_clean_face_eV": {"rev-vdW-DF2": 0.19, "r²SCAN+rVV10": 0.25, "optB88-vdW": -0.01, "RPBE": 0.28, "range": "0.29 eV, 159% of their mean size (0.26 eV without RPBE)", "signs": "too near zero to tell"}, "entrance": "PET-MAD pressed the molecule through the layer onto the slab and lifted it off in several ways, and DFT relaxed only the highest point of the lowest one or two, with the height of its centre held and springs that keep its bonds from stretching far, which can raise it. A point whose layer then moved by over 0.8 Å is passed over, so the easiest way in may be lower. It lay 3.3 Å from the slab, and at -0.51 eV against the free molecule in rev-vdW-DF2. So no clear barrier over the gas was seen, but the potential may hide one further in. The layer moved by up to 0.5 Å in that relaxation, so a point further in may lie higher.", "in_rev-vdW-DF2": {"bonded": "it lies clear of the slab", "bonded_on_the_clean_face": "Al to 2 Al and 2 Ni; C to 1 Al", "bonds_to_the_slab_Å": "none, and the nearest contact is 2.96 Å", "own_bonds_Å": {"Al1–C2": 2.0, "C2–C5": 1.54, "C5–C7": 1.53, "C5–C11": 1.53, "Al1–C15": 2.01, "C15–C18": 1.55, "C18–C20": 1.53, "C18–C24": 1.53, "Al1–C28": 2.0, "C28–C31": 1.54, "C31–C33": 1.53, "C31–C37": 1.53}, "bader_charge_e": -0.14, "bader_charges_e": {"Al1": 2.17, "C2": -0.69, "C5": 0.09, "C7": 0.02, "C11": 0.02, "C15": -0.67, "C18": 0.09, "C20": 0.01, "C24": 0.02, "C28": -0.68, "C31": 0.08, "C33": 0.01, "C37": 0.02}, "work_function_eV": {"the_layer_alone": 3.85, "with_it": 3.95}, "wavenumbers_cm-1": "28 34 42 45 51 58 61 62 71 83 93 95 123 130 151 168 207 212 238 241 252 263 272 280 308 339 355 367 372 380 404 417 464 543 581 605 630 651 691 783 808 812 892 894 896 928 930 935 937 943 944 989 993 1000 1014 1042 1053 1137 1147 1148 1154 1156 1158 1181 1183 1192 1292 1294 1295 1302 1305 1321 1337 1340 1347 1355 1359 1366 1373 1378 1401 1426 1430 1431 1433 1435 1441 1445 1445 1449 1451 1454 1457 2834 2862 2868 2869 2877 2901 2902 2903 2907 2908 2911 2914 2921 2934 2949 2963 2972 2973 2978 2978 2979 2980 2995 2998 3001 3001 3002", "to_the_nearest_spectators_Å": ["H4–H(l) 2.04", "H16–H(l) 2.17", "Al1–H(l) 3.06"], "structure_Å": "Al1 0.00 0.00 3.42; C2 1.33 1.49 3.28; H3 1.10 2.10 2.38; H4 2.27 0.97 3.01; C5 1.58 2.44 4.46; H6 1.57 1.88 5.41; C7 2.97 3.10 4.33; H8 3.15 3.81 5.15; H9 3.04 3.64 3.37; H10 3.77 2.34 4.35; C11 0.50 3.52 4.53; H12 -0.51 3.09 4.63; H13 0.51 4.13 3.61; H14 0.66 4.20 5.38; C15 -1.88 0.36 4.02; H16 -2.61 -0.09 3.32; H17 -2.02 1.46 3.93; C18 -2.24 -0.05 5.47; H19 -3.14 0.52 5.77; C20 -1.12 0.34 6.44; H21 -0.88 1.41 6.38; H22 -1.40 0.12 7.49; H23 -0.20 -0.23 6.23; C24 -2.58 -1.53 5.59; H25 -2.85 -1.79 6.63; H26 -3.43 -1.80 4.94; H27 -1.74 -2.17 5.30; C28 0.69 -1.87 3.62; H29 0.24 -2.52 2.84; H30 0.27 -2.25 4.58; C31 2.20 -2.10 3.63; H32 2.62 -1.67 2.69; C33 2.54 -3.59 3.63; H34 2.07 -4.08 2.76; H35 3.62 -3.78 3.58; H36 2.15 -4.07 4.55; C37 2.87 -1.41 4.83; H38 2.49 -1.83 5.77; H39 3.97 -1.56 4.82; H40 2.68 -0.33 4.84; H(l) 4.17 0.75 2.31; H(l) -3.64 1.52 2.28; H(l) -1.95 -2.15 2.45"}, "notes": ["Al(CH3CH(CH2)CH3)3* is bound differently on the clean face (Al to 2 Al and 2 Ni; C to 1 Al), so the two faces' values are of unlike states."], "doubts": ["Some of these results are doubtful; see the notes after them."], "notes_on_the_results": {"doubts": ["In rev-vdW-DF2 1 of 6 starts of Al(CH3CH(CH2)CH3)3* didn't stay as they were. The lowest of those became Al(CH3CH(CH2)CH3)2* + CH3CH(CH2)CH3*, 0.08 eV above the given state, which may be short-lived.", "In rev-vdW-DF2 3 of 5 starts of Al(CH3CH(CH2)CH3)3* on the clean face didn't stay as they were. The lowest of those became Al(CH3CH(CH2)CH3)2* + CH3CH(CH2)CH3*, 0.05 eV below the given state, which may be short-lived."]}, "run_times": ["a search for a fragment's layers with the learned potential PET-MAD (212 atoms): 7,617 s on 16 vCPUs (AMD EPYC).", "anneals by molecular dynamics, and relaxations with a learned potential, and not DFT (142 atoms): 102 s on one shared H100.", "relaxations with a learned potential, and not DFT, 2 runs (142 to 182 atoms): 1 to 6 s each on one shared H100.", "rev-vdW-DF2 relaxation of a slab in our DFT code, 10 runs (142 to 182 atoms): 175 to 3,478 s each on 16 vCPUs (AMD EPYC, Intel Xeon).", "rev-vdW-DF2 single point on a slab in our DFT code, with a search for lower electronic states, 4 runs (142 to 182 atoms): 84 to 1,054 s each on 16 vCPUs (AMD EPYC, Intel Xeon).", "a search for a fragment's poses with the learned potential PET-MAD (152 atoms): 2,747 s on 16 vCPUs (AMD EPYC).", "a search for a fragment's poses among spectators with the learned potential PET-MAD (182 atoms): 3,241 s on 16 vCPUs (Intel Xeon).", "a search for spectators' places around a held fragment with the learned potential PET-MAD (182 atoms): 502 s on 16 vCPUs (Intel Xeon).", "r²SCAN+rVV10 single point on a slab in our DFT code, with a search for lower electronic states, 3 runs (142 to 182 atoms): 310 to 485 s each on 16 vCPUs (AMD EPYC, Intel Xeon).", "optB88-vdW single point on a slab in our DFT code, with a search for lower electronic states, 3 runs (142 to 182 atoms): 112 to 215 s each on 16 vCPUs (AMD EPYC, Intel Xeon).", "RPBE single point on a slab in our DFT code, with a search for lower electronic states, 3 runs (142 to 182 atoms): 68 to 169 s each on 16 vCPUs (AMD EPYC, Intel Xeon).", "a run of our DFT code that needed more memory, 2 runs (182 atoms): 2,149 to 2,423 s each on 16 vCPUs (Intel Xeon).", "rev-vdW-DF2 single point on a slab in our DFT code, with a search for lower electronic states, 2 runs (182 atoms): 372 to 865 s each on 32 vCPUs (AMD EPYC).", "rev-vdW-DF2 force constants of an adsorbate by finite differences in our DFT code, 7 runs (182 atoms): 838 to 5,186 s each on 16 vCPUs (AMD EPYC, Intel Xeon).", "rev-vdW-DF2 relaxation with a molecule's height held in our DFT code, with the learned potential PET-MAD choosing the steps (182 atoms): 232 s on 16 vCPUs (AMD EPYC)."]}